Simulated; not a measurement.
{"formula": "Mn3Sn", "space_group": "P6_3/mmc", "property": "the elastic constants, and the bulk, shear and Young's moduli", "method": {"name": "small strains, starting from the crystal as relaxed in vdW-DF2", "program": "VASP 6.6.1", "run_in": "vdW-DF2", "as_run": ["VASP strained the relaxed crystal, in vdW-DF2."], "in_general": "The cell is strained slightly along each independent direction, its atoms are relaxed, and the elastic constants are read from the stresses, in the ground state's own method and magnetic order. The moduli are Hill's means for a dense polycrystal at 0 K. They say how a perfect crystal gives at first, and nothing of when it yields or breaks. Our DFT code, VASP or ABINIT gives the forces and stresses, and our own scripts fit the constants to them. Outside our DFT code they also relax the atoms, and they correct VASP's stress for its cutoff.", "caveats": ["Real crystals have a little extra Mn on the Sn sites. This is the ideal Mn₃Sn."]}, "notes": ["VASP strained the relaxed crystal, in vdW-DF2."], "structure": {"cell": {"a": 5.646, "c": 4.493}, "sites": [["Mn", "6h", 0.8468, 0.6936, 0.25], ["Sn", "2c", "1/3", "2/3", 0.25]], "relaxed_in": "vdW-DF2", "starting_structure": "a measured one from the Crystallography Open Database"}, "values": {"bulk_modulus_in_GPa": 82, "shear_modulus_in_GPa": 38, "Young's_modulus_in_GPa": 99}, "notes_on_the_results": {"notes": ["Elastic constants in GPa (atoms relaxed under strains of about 2%, x along a and y in the plane of a and b, averaged over magnetic domains): C₁₁ = 149, C₁₂ = 56.0, C₁₃ = 41.3, C₃₃ = 162, C₄₄ = 25.0.", "A polycrystal, by Hill's mean: bulk modulus 81.8 GPa, shear modulus 38.2 GPa, Young's modulus 99.3 GPa, Poisson's ratio 0.30."]}, "run_times": {"this_calculation": ["The learned potential PET-OMat, finite-difference Hessian to precondition DFT's relaxation, 7 runs (16 atoms): 10 to 13 s each on 4 vCPUs (Intel Xeon), summing to 75 s.", "VASP, vdW-DF2 relaxation in a fixed cell for the elastic constants, 7 runs (16 atoms, 780 k-points, spin-polarised): from 82 min (3 steps) to 7.2 h (10 steps) on 32 vCPUs, summing to 36 h.", "Together these used 1137 vCPU-hours."]}}